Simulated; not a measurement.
{"formula": "Na2ZnSn2S6", "space_group": "Fdd2", "property": "relaxed structure and ground state", "method": {"name": "PBE0", "program": "dft", "in_general": "The crystal is relaxed with density functional theory in a plane-wave PAW code, using PBE0, a hybrid functional with a quarter of exact exchange, with spin. DFT starts from a learned potential's guess (PET-MAD or PET-OMat) where that lies near the starting structure, and from the starting structure too where the guess goes far. A few collinear magnetic orders are tried wherever a moment survives, and the relaxation keeps the starting symmetry unless such an order lowers it. All this is at 0 K, for perfectly ordered crystals, without zero-point energy, spin–orbit coupling, a Hubbard U or long-range dispersion forces. Here r²SCAN relaxes each crystal first and searches its magnetic orders. PBE0 then relaxes it again on a coarser k-mesh, and its energy is corrected to the usual mesh by the change that r²SCAN shows between the two. In HSE06, where we tested it, that leaves an error of about 2 meV per atom in an insulator, and up to 20 in a metal. Where both functionals give a crystal no moments and a gap of over 0.15 eV, and r²SCAN shows that the coarser mesh displaces its structure, that is corrected in the same way.", "caveats": ["PBE0 is meant for wide gaps. In our tests, those that it put under 5 eV were 0.5 eV too wide on average, though ZnO's and AgCl's were a little too narrow."]}, "structure": {"cell": {"a": 13.033, "b": 23.853, "c": 7.383}, "sites": [["Na", "16b", 0.0799, 0.2018, 0], ["Zn", "8a", 0, 0, 0.2424], ["Sn", "16b", 0.1222, 0.1118, 0.5122], ["S", "16b", 0.0406, 0.4222, 0.56], ["S", "16b", 0.0562, 0.3651, 0.0679], ["S", "16b", 0.1043, 0.2672, 0.6748]], "relaxed_in": "PBE0", "starting_structure": "a measured one from the Crystallography Open Database", "before_relaxation": {"space_group": "Fdd2", "cell": {"a": 12.951, "b": 23.58, "c": 7.285}, "sites": [["Na", "16b", 0.0803, 0.2028, 0], ["Zn", "8a", 0, 0, 0.2381], ["Sn", "16b", 0.1234, 0.1115, 0.511], ["S", "16b", 0.0374, 0.4209, 0.5546], ["S", "16b", 0.0545, 0.364, 0.0696], ["S", "16b", 0.1035, 0.266, 0.6728]]}}, "values": {"volume_Å3_per_atom": 26.08, "density_g_per_cm3": 3.13, "formation_energy_eV_per_atom": -0.818, "band_gap_eV": 3.57, "least_direct_gap_eV": 3.57, "magnetic_order": "none"}, "measured": ["Measured at an unlisted temperature: a = 12.951 Å, b = 23.580 Å and c = 7.285 Å (Yohannan and Vidyasagar, Journal of Solid State Chemistry, 2016; COD 1561496). The relaxed volume is 3.2% larger. In the measured cell, the relaxed fractional coordinates put every atom within 0.06 Å of its measured place."], "notes_on_the_results": {"notes": ["Relaxed Na₂ZnSn₂S₆: space group Fdd2, 22 atoms in the primitive cell, 26.08 Å³ per atom, 3.13 g/cm³", "Neighbours: Na has 5 S (4 at 2.82 to 2.93 and 1 at 3.38 Å) [2 more S at 3.94 to 3.98 Å]. Zn has 4 S (2 at 2.35 and 2 at 2.36 Å) [ZnS₄ tetrahedron]. Sn has 4 S (2 at 2.37, 1 at 2.42 and 1 at 2.44 Å) [SnS₄ tetrahedron, angles 102 to 115°]. S1 has 1 Zn at 2.35 Å, 1 Sn at 2.37 Å (Zn–S–Sn 103°) and 2 Na at 2.93 and 3.38 Å. S2 has 2 Sn at 2.42 and 2.44 Å (103° apart) and 1 Na at 2.88 Å. S3 has 1 Zn at 2.36 Å, 1 Sn at 2.37 Å (Zn–S–Sn 103°) and 2 Na at 2.82 and 2.88 Å. The shortest Na–Sn distance is 3.66 Å, Zn–Sn 3.69 Å and Sn–Sn 3.80 Å.", "Formation energy: −0.818 eV per atom, from bcc Na (space group Im-3m), hcp Zn (space group P6_3/mmc), grey Sn (space group Fd-3m) and orthorhombic S₈ (space group Fddd).", "Magnetism: no moments.", "r²SCAN had relaxed the crystal to 25.78 Å³ per atom.", "Band gap (PBE0): 3.57 eV, direct, at Γ. On this structure r²SCAN's gap is 2.25 eV, and direct. PBE0 is meant for wide gaps. In our tests, those that it put under 5 eV were 0.5 eV too wide on average, though ZnO's and AgCl's were a little too narrow."]}, "run_times": {"this_calculation": ["r²SCAN single point, 2 runs (22 atoms): 10 s (12 k-points) and 35 s (20 k-points, spin-polarised) on 4 vCPUs (AMD EPYC).", "r²SCAN single point, 2 runs (22 atoms, 75 k-points): 9 s each on 16 vCPUs (AMD EPYC).", "r²SCAN relaxation (22 atoms, 20 k-points, 6 steps): 22 s on 16 vCPUs (AMD EPYC).", "PBE0 relaxation (22 atoms, 12 k-points, 6 steps): 81 s on 16 vCPUs (AMD EPYC).", "r²SCAN single point with band energies (22 atoms, 3×3×3 k-mesh, bands at 28 k-points): 11 s on 16 vCPUs (AMD EPYC).", "r²SCAN single point with band energies, 2 runs (22 atoms, 3×3×3 k-mesh): 17 s (bands at 8 k-points) and 18 s (bands at 7 k-points) on 4 vCPUs (AMD EPYC).", "PBE0 single point with band energies (22 atoms, 3×3×3 k-mesh, bands at 1 k-point): 60 s on 32 vCPUs (AMD EPYC).", "Together these used 73 vCPU-minutes."]}}